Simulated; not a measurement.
{"formula": "Mn2CoGe", "space_group": "Imm2", "property": "surface energy and work function", "of": {"face": "(0 0 1)", "terminations": ["MnCo, with MnGe at 1.96 Å beneath it as cut", "MnGe, with MnCo at 1.96 Å beneath it as cut"]}, "method": {"name": "r²SCAN on a slab", "program": "dft", "known_error": "In our r²SCAN tests on four faces of Fe and Ni, work functions were 0.25 to 1.0 eV too low, and Fe's mean surface energy matched measurement; other magnets' are untested."}, "notes": ["The slab was started in the crystal's magnetic order, and no other was tried at the face.", "The surface stress is rough: in our test on one face of a metal, it went from 0.8 to 1.9 N/m with the mesh and the thickness.", "The moments are sizes, for each element's outermost atoms, however deep those lie. Each is within a sphere whose radius is about 0.4 of its atom's shortest bond, so a change in that bond at the face changes the value by that alone.", "The cut breaks 15.1 Co–Ge (2.83 Å), 15.1 Mn–Co (2.58 Å), 15.1 Mn–Ge (2.63 Å) and 15.1 Mn–Mn (2.81 Å) bonds per nm², for the two new faces together.", "The slab's two sides differ, so its energy and stress are their means, and any pair of numbers is in the order of the terminations.", "The slab is bare and stoichiometric. A learned potential (PET-OMat) chose its cut and starting positions, from which r²SCAN relaxed it, with its middle held. A reconstruction may have been missed, and no other thickness was tried.", "The remaining notes are on the crystal's structure and ground state.", "r²SCAN puts the magnetic metals Cr, Fe and Co too low in energy beside many of their compounds, so one that has been made can seem unstable, most of all where that element is among its competing phases.", "r²SCAN can give a metal moments that are too large, or that the real one lacks, and can choose the wrong order.", "r²SCAN's large moments on Mn made several metals' volumes over 5% too large in our tests."], "caution": "The crystal's structure or ground state is in some doubt; see the notes after the results.", "structure": {"cell": {"a": 3.333, "b": 3.971, "c": 7.92}, "sites": [["Mn", "2a", 0, 0, 0], ["Mn", "2b", 0, 0.5, 0.2506], ["Co", "2a", 0, 0, 0.5024], ["Ge", "2b", 0, 0.5, 0.7565]], "relaxed_in": "r²SCAN", "starting_structure": "a calculated one from the Materials Project", "slab": {"atoms": 24, "thickness_A": 23.8, "surface_cell": {"a": 3.33, "b": 3.97, "gamma": 90.0}}}, "values": {"mean_surface_energy_J_per_m2": 1.5, "work_function_eV": [4.03, 4.0], "mean_tensile_surface_stress_averaged_over_directions_N_per_m": 1.1, "outer_atoms_move_out_from_slab_middle_A": [{"Co": -0.19, "Mn": 0.25}, {"Ge": 0.0, "Mn": 0.06}], "moment_within_spheres_of_topmost_atoms_μB": [{"Co": 1.68, "Mn": 4.02}, {"Co": 1.77, "Mn": 3.75}], "their_moment_within_spheres_in_the_crystal_μB": [{"Co": 1.79, "Mn": 3.5}, {"Co": 1.79, "Mn": 3.4}]}, "ground_state": {"method": "r²SCAN", "program": "dft", "energy_above_hull_meV_per_atom": 76, "magnetic_order": "antiferromagnetic"}, "notes_on_the_results": {"notes": ["Another cut of this face gives 1.42 J/m², as the mean of its two sides.", "The remaining notes are on the crystal's structure and ground state.", "The crystal's relaxation began in space group F-43m with 4 atoms in the primitive cell, and didn't keep that symmetry.", "Against the structure on which the magnetic orders were first compared, the lowest one's relaxation strains the crystal by up to 27.9%."]}, "run_times": {"this_property": ["The learned potential PET-OMat, first guess at the structure, which DFT may not use (8 atoms): 9 s on 4 vCPUs (AMD EPYC).", "The learned potential PET-OMat, screening and relaxations of candidate slabs, 3 runs (at most 96 atoms): from 33 s (1 face) to 2.2 min (13 faces) on 16 vCPUs, summing to 3.5 min.", "r²SCAN relaxation in a fixed cell, 4 runs (spin-polarised, cell with vacuum): from 10 min (24 atoms, 55 k-points, 5 steps) to 32 min (32 atoms, 55 k-points, 6 steps) on 16 vCPUs, summing to 76 min.", "r²SCAN relaxation in a fixed cell (24 atoms, 110 k-points, spin-polarised, cell with vacuum, 10 steps): 97 min on 32 vCPUs (Intel Xeon).", "r²SCAN single point, 7 runs (spin-polarised): from 1.7 min (8 atoms, 2,142 k-points) to 14 min (32 atoms, 119 k-points, cell with vacuum) on 16 vCPUs, summing to 47 min.", "r²SCAN single point (24 atoms, 238 k-points, spin-polarised, cell with vacuum): 69 min on 32 vCPUs (Intel Xeon).", "r²SCAN relaxation in a fixed cell, with its SCF unconverged (24 atoms, 110 k-points, spin-polarised, cell with vacuum, 3 steps): 22 min on 16 vCPUs (AMD EPYC).", "r²SCAN single point, with its SCF unconverged (24 atoms, 238 k-points, spin-polarised, cell with vacuum): 17 min on 16 vCPUs (AMD EPYC).", "Together these used 133 vCPU-hours.", "These runs were for 5 cuts of its faces together."]}}